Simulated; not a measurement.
{"formula": "PtSb2", "space_group": "Pa-3", "property": "the elastic constants, and the bulk, shear and Young's moduli", "method": {"name": "small strains, starting from the crystal as relaxed in revPBE+D3", "program": "our DFT code", "run_in": "revPBE+D3", "as_run": ["Our DFT code strained the relaxed crystal, in revPBE+D3."], "in_general": "The cell is strained slightly along each independent direction, its atoms are relaxed, and the elastic constants are read from the stresses, in the ground state's own method and magnetic order. The moduli are Hill's means for a dense polycrystal at 0 K. They say how a perfect crystal gives at first, and nothing of when it yields or breaks. Our DFT code, VASP or ABINIT gives the forces and stresses, and our own scripts fit the constants to them. Outside our DFT code they also relax the atoms, and they correct VASP's stress for its cutoff."}, "notes": ["Our DFT code strained the relaxed crystal, in revPBE+D3."], "values": {"bulk_modulus_in_GPa": 124, "shear_modulus_in_GPa": 64, "Young's_modulus_in_GPa": 164}, "structure": {"cell": {"a": 6.434}, "sites": [["Pt", "4a", 0, 0, 0], ["Sb", "8c", 0.3746, 0.3746, 0.3746]], "relaxed_in": "revPBE+D3", "starting_structure": "a measured one from the Crystallography Open Database"}, "notes_on_the_results": {"notes": ["Elastic constants in GPa (atoms relaxed under strains of about 2%): C₁₁ = 244, C₁₂ = 64.3, C₄₄ = 51.3.", "A polycrystal, by Hill's mean: bulk modulus 124 GPa, shear modulus 64.3 GPa, Young's modulus 164 GPa, Poisson's ratio 0.28."]}, "run_times": {"this_calculation": ["Our DFT code, revPBE+D3 relaxation in a fixed cell for the elastic constants, 2 runs (12 atoms, 11×11×11 k-mesh, 4 steps): 96 to 98 s each on 16 vCPUs (AMD EPYC)."]}}